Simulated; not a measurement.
{"formula": "Ba2Nb5O9", "space_group": "P4/mmm", "property": "surface energy and work function", "of": {"face": "(1 0 1)", "terminations": ["half a plane of O, with Nb2O2 at 0.63 Å, 2 O at 1.29 Å and BaNbO at 1.95 Å beneath it as cut", "half a plane of O, with BaNbO at 0.63 Å, NbO at 1.30 Å, BaNbO at 1.96 Å, 2 O at 2.61 Å and Nb2O2 at 3.27 Å beneath it as cut"]}, "method": {"name": "r²SCAN on a slab", "program": "dft", "known_error": "In our r²SCAN tests, work functions were 0.2 eV too low on average and up to 0.7 (37 faces of 16 crystals), and five elements' mean surface energies within 21% of measurement; compounds' are untested."}, "notes": ["The surface stress is rough: in our test on one face of a metal, it went from 0.8 to 1.9 N/m with the mesh and the thickness.", "The cut leaves half of one plane on each side, and a face that ends in a whole plane can have very different values.", "The slab's two sides differ, so its energy and stress are their means, and any pair of numbers is in the order of the terminations.", "The slab is bare and stoichiometric. A learned potential (PET-OMat) chose its cut and starting positions, from which r²SCAN relaxed it, with its middle held. A reconstruction may have been missed, and no other thickness was tried."], "structure": {"cell": {"a": 4.179, "c": 12.246}, "sites": [["Ba", "2g", 0, 0, 0.1682], ["Nb", "1c", 0.5, 0.5, 0], ["Nb", "2e", 0, 0.5, 0.5], ["Nb", "2h", 0.5, 0.5, 0.337], ["O", "1b", 0, 0, 0.5], ["O", "2f", 0, 0.5, 0], ["O", "2h", 0.5, 0.5, 0.1607], ["O", "4i", 0, 0.5, 0.3273]], "relaxed_in": "r²SCAN", "starting_structure": "a measured one from the Crystallography Open Database", "slab": {"atoms": 48, "thickness_A": 11.9, "surface_cell": {"a": 4.18, "b": 12.94, "gamma": 90.0}}}, "values": {"mean_surface_energy_J_per_m2": 1.61, "work_function_eV": [3.12, 2.27], "mean_tensile_surface_stress_averaged_over_directions_N_per_m": 1.4, "outer_atoms_move_out_from_slab_middle_A": [{"O": -0.01}, {"O": -0.2}]}, "ground_state": {"method": "r²SCAN", "program": "dft", "energy_above_hull_meV_per_atom": 0, "magnetic_order": "none"}, "notes_on_the_results": {"notes": ["The cut breaks 14.8 Ba–O (2.86 to 2.96 Å), 11.1 Nb–O (2.09 to 2.16 Å) and 7.4 Nb–Nb (2.89 to 2.96 Å) bonds per nm², for the two new faces together.", "Another cut of this face gives 1.67 J/m², as the mean of its two sides.", "Another cut of this face gives 1.77 J/m²."]}, "run_times": {"this_property": ["The learned potential PET-OMat, first guess at the structure, which DFT may not use (16 atoms): 11 s on 4 vCPUs (AMD EPYC).", "The learned potential PET-OMat, screening and relaxations of candidate slabs, 3 runs (at most 112 atoms): from 32 s (1 face) to 2.4 min (12 faces) on 16 vCPUs (Intel Xeon), summing to 4.0 min.", "r²SCAN relaxation in a fixed cell, 5 runs (cell with vacuum): from 62 s (16 atoms, 81 k-points, 5 steps) to 84 min (96 atoms, 15 k-points, 15 steps) on 16 vCPUs, summing to 2.0 h.", "r²SCAN single point (16 atoms, 169 k-points, cell with vacuum): 88 s on 4 vCPUs (Intel Xeon).", "r²SCAN single point, 8 runs: from 18 s (16 atoms, 1,014 k-points) to 8.0 min (96 atoms, 35 k-points, cell with vacuum) on 16 vCPUs, summing to 16 min.", "Together these used 37 vCPU-hours.", "These runs were for 5 cuts of its faces together."]}}